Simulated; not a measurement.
{"formula": "Nd2CuO4", "space_group": "I4/mmm", "property": "the gap in a hybrid made for molecules, with unscreened exchange at long range", "method": {"name": "a long-range corrected hybrid, starting from the crystal as relaxed in r²SCAN+U (U = 3 eV on Cu)", "program": "dft", "settings": {"hybrid": "LC-wPBE"}, "run_in": "LC-ωPBE", "as_run": ["The DFT code calculated the crystal as relaxed in r²SCAN+U, with no atom moved and in its magnetic order, in LC-ωPBE, which has no exact exchange at short range and 100% at long range, on PBE."], "in_general": "CAM-B3LYP (Yanai et al., 2004) and LC-ωPBE (Vydrov and Scuseria, 2006) lack a crystal's screening. Spin–orbit coupling and zero-point motion are left out. Allowing for those, in our tests CAM-B3LYP's gaps were 1 to 3 eV too wide in semiconductors and main-group oxides, and LC-ωPBE's 4 to 5, reaching 5 and 7 with partly filled d shells. CAM-B3LYP was within about 1 eV in alkali halides and alkaline-earth fluorides. The DFT code gives the levels and the moments. Our own scripts find the band edges, taking levels between the k-mesh's points from a like hybrid of shorter range.", "caveats": ["The 4f electrons of Nd are held in the core, so these bands lack their levels, some of which may really lie inside a gap.", "Our PAW files hold the 4f electrons of Nd in the core, as those of a trivalent ion, so its 4f moments and levels are left out unless a method treats that shell by name."]}, "notes": ["The DFT code calculated the crystal as relaxed in r²SCAN+U, with no atom moved and in its magnetic order, in LC-ωPBE, which has no exact exchange at short range and 100% at long range, on PBE.", "The 4f electrons of Nd are held in the core, so these bands lack their levels, some of which may really lie inside a gap."], "values": {"band_gap_by_LC-ωPBE_in_eV": 7.22}, "structure": {"cell": {"a": 3.957, "c": 12.247}, "sites": [["Nd", "4e", 0, 0, 0.351], ["Cu", "2a", 0, 0, 0], ["O", "4c", 0, 0.5, 0], ["O", "4d", 0, 0.5, 0.25]], "relaxed_in": "r²SCAN+U (U = 3 eV on Cu)", "starting_structure": "a measured one from the Crystallography Open Database"}, "notes_on_the_results": {"notes": ["Band gap (LC-ωPBE): 7.22 eV, indirect. The least direct gap is 7.84 eV. That is in the zone of the magnetic cell, which is twice as large as the crystal's primitive cell and folds its bands. r²SCAN+U's own gap is 0.85 eV, and its least direct gap is 1.20 eV.", "Moments in LC-ωPBE: Cu 0.67 (0.56 before) μB, with a net moment of 0.00 μB per formula unit."]}, "run_times": {"this_calculation": ["LC-ωPBE single point (14 atoms, 36 k-points, spin-polarised): 2.2 min on 16 vCPUs (AMD EPYC).", "The DFT code, double-range-separated hybrid single point with band energies (14 atoms, 36 k-points, bands at 6 k-points, spin-polarised): 2.5 min on 16 vCPUs (AMD EPYC).", "Together these used 75 vCPU-minutes."]}}